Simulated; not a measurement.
{"formula": "LaMgCd2", "space_group": "Fm-3m", "property": "orbital make-up of the electronic states", "method": {"name": "r²SCAN, with Löwdin's projections of the states", "program": "our DFT code", "known_error": "In our tests on 61 crystals, our DFT code and VASP agreed within 0.05 eV on a centre and 1 point on a share nine times in ten, but another choice of orbitals often changes a share by 10 to 60% of itself, and typically moves a centre by 0.1 eV, or by 0.3 for an early metal's d and 0.7 for a metal's p."}, "notes": ["Our DFT code projects the states on free atoms' orbitals, made orthogonal by Löwdin's method, and our own script averages over energy, so counts and shares are approximate.", "A shell's centre is the mean energy of the middle 80% of its filled states, over all its element's atoms, and its marks are the means around their 10% and 90% points. Its count includes its share of the bonds, so a formally empty shell has one too.", "In our tests against measurement (in arXiv:1505.05245 and arXiv:2007.11150), r²SCAN put the d states of Zn and Cd 1.6 to 3.2 eV too high.", "Energies are from the Fermi level, and states are counted down to −12 eV, or −17 for La 5d and Cd 4d. A shell may have gaps between its marks, so its centre is a mean and needn't be a level. Weight in a distant band can pull a mark far out, and the centre too.", "Densities of states are of both spins, and are converged to about 5%, except beside narrow peaks and in dips. Those at the Fermi level are averaged over about 0.1 eV, so beside a steep edge they take in its tail.", "The d shell of La is wide enough to take in part of the neighbours' states, so its weight in the filled states and at the Fermi level can be too high.", "The f shell of La is empty in the free atom, so its count is mixed in from other states, and its weight in the filled states and at the Fermi level depends much on the projection."], "caution": "Some of these results are doubtful; see the notes after them.", "structure": {"cell": {"a": 7.422}, "sites": [["La", "4a", 0, 0, 0], ["Mg", "4b", 0.5, 0.5, 0.5], ["Cd", "8c", 0.25, 0.25, 0.25]], "relaxed_in": "r²SCAN", "starting_structure": "a calculated one from the Materials Project"}, "values": {"filled_shells": {"La 5d": {"electrons_per_atom": 3.3, "centre_eV": -1.87, "lower_mark_eV": -4.6, "upper_mark_eV": -0.5}, "La 4f": {"electrons_per_atom": 0.2, "centre_eV": -1.08, "lower_mark_eV": -5.4, "upper_mark_eV": -0.1}, "Cd 4d": {"electrons_per_atom": 9.9, "centre_eV": -9.18, "lower_mark_eV": -9.3, "upper_mark_eV": -9.0}}, "states_at_the_fermi_level_per_eV_per_atom": 0.4, "mean_states_per_eV_per_atom_in_ranges_from_the_fermi_level": {"−1.5 to 0 eV": 0.54, "−0.3 to 0 eV": 0.36, "0 to 0.3 eV": 0.48, "0 to 1.5 eV": 0.58}, "shares_at_the_fermi_level_percent": {"La 5d": 47, "La 4f": 8, "Cd 4d": 1, "the rest": 44}, "states_at_the_fermi_level_per_eV_per_atom_of_its_element": {"La 5d": 0.76, "La 4f": 0.12, "Cd 4d": 0.008}}, "ground_state": {"method": "r²SCAN", "program": "our DFT code", "energy_above_hull_meV_per_atom": 0, "magnetic_order": "none"}, "notes_on_the_results": {"notes": ["Within 1.5 eV of the Fermi level the density of states, per eV and atom and averaged over about 0.1 eV, is highest (1.25) at −1.00 eV. It stays above half of that from −1.18 to −0.78 eV. Within 1.5 eV of the Fermi level it is lowest (0.27) at +0.60 eV.", "The rest of the states lies in shells that aren't named, such as most elements' outer s, or in no orbital, as between the atoms. At the Fermi level it is so large that the named shells are a poor description. Most metals' empty p shells aren't projected on, so their neighbours' counts and shares take in part of that weight."]}, "run_times": {"this_property": ["Our DFT code, r²SCAN single point with density of states (4 atoms, 8×8×8 k-mesh, 15×15×15 k-mesh for the density of states): 11 s on 4 vCPUs (Intel Xeon)."]}}